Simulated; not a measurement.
{"formula": "Al11O15N", "space_group": "P1", "property": "point defect", "of": {"defect": "Si on Al's site", "site": ["Al", "1a", 0.5196, 0.236, 0.8568]}, "method": {"name": "HSE06 supercell at one k-point, with the atoms held where r²SCAN left them after a search in PBEsol, and corrected for its size", "program": "VASP 6.6.1, with our DFT code for the band gap and the permittivities, and pydefect 0.10.1 for the correction"}, "notes": ["But for a few atoms, the crystal's cell is nearly 2 copies of a smaller one. The smaller cell's bands and phonon branches are folded into this one's zone, so a gap may be direct, or a state or mode lie at Γ, only by that folding.", "Only the nearest neighbours are listed, so longer bonds may be left out.", "The remaining notes are on the crystal's structure and ground state.", "The gap in r²SCAN is typically 20 to 30% too narrow, by our tests."], "caution": "Some of these results are doubtful; see the notes after them.", "structure": {"cell": {"a": 5.58, "b": 5.642, "c": 7.872, "alpha": 89.85, "beta": 88.84, "gamma": 89.77}, "sites": [["Al", "1a", 0, 0, 0], ["Al", "1a", 0.0009, 0.4875, 0.0002], ["Al", "1a", 0.0145, 0.2455, 0.6168], ["Al", "1a", 0.0311, 0.7396, 0.3555], ["Al", "1a", 0.2668, 0.2421, 0.2382], ["Al", "1a", 0.2721, 0.7498, 0.7372], ["Al", "1a", 0.5007, 0.745, 0.1191], ["Al", "1a", 0.5196, 0.236, 0.8568], ["Al", "1a", 0.5343, 0.002, 0.4844], ["Al", "1a", 0.5328, 0.4884, 0.4743], ["Al", "1a", 0.7596, 0.7499, 0.738], ["O", "1a", 0.0163, 0.9745, 0.7453], ["O", "1a", 0.0171, 0.5157, 0.7461], ["O", "1a", 0.035, 0.4869, 0.2278], ["O", "1a", 0.0365, 0.9951, 0.2283], ["O", "1a", 0.242, 0.7405, 0.978], ["O", "1a", 0.2484, 0.2436, 0.9927], ["O", "1a", 0.2812, 0.2465, 0.4818], ["O", "1a", 0.283, 0.7342, 0.4968], ["O", "1a", 0.497, 0.4889, 0.245], ["O", "1a", 0.4975, 0.9958, 0.2508], ["O", "1a", 0.5161, 0.5079, 0.7297], ["O", "1a", 0.7531, 0.2488, 0.4987], ["O", "1a", 0.7619, 0.7383, 0.4896], ["O", "1a", 0.7754, 0.7425, 0.9853], ["O", "1a", 0.7877, 0.2458, 0.972], ["N", "1a", 0.5149, 0.9737, 0.727]], "relaxed_in": "r²SCAN", "starting_structure": "a calculated one from the Materials Project"}, "values": {"host_band_gap_eV": 5.96, "stable_charges": null, "transition_levels": [{"charges": "+1/-1", "above_valence_band_eV": null, "below_conduction_band_eV": null}]}, "ground_state": {"method": "r²SCAN", "program": "our DFT code", "energy_above_hull_meV_per_atom": 53, "magnetic_order": "none"}, "notes_on_the_results": {"notes": ["Charges from +1 to −1 were calculated, in a supercell of 108 atoms whose images lie 11.1 Å apart. There, at one mean-value k-point, away from Γ, VASP relaxed 13 defect structures with PBEsol, and then, with r²SCAN, the best at each charge that the defect held. A relaxation stops, often at its first step in the second functional, once it is predicted to gain under 4 meV more in the first or 8 meV in the second, and that gain is counted. One that runs out of steps may have up to 50 meV left. The size correction (after Kumagai and Oba) uses a static permittivity of 8.5 to 9.1 by axis. Of three sites it is on the one that is lowest at a charge of +1, by 0.32 and 0.42 eV in PBEsol. Its other charges were started only there, and on another site its levels may differ. Of the eleven sites that Al has, only three were calculated.", "VASP then ran HSE06 on three of the defect's structures and on the perfect cell, with the atoms held. Those are the states that were stable in r²SCAN or might become so, and the hybrid hasn't tested any other charge. The valence-band top is the perfect cell's highest level, moved by r²SCAN's step from its k-point to the true top, and the gap of 6.0 eV is HSE06's by our DFT code.", "As the Fermi level rises through the gap, the defect's charge seems to go from +1 to −1. (+1/−1) isn't settled: at a charge of 0, the study in r²SCAN, with self-interaction taken out, traps its electron, and the hybrid binds it less than that study does, and by under 0.6 eV if at all, on a structure from that study. Whatever that state's energy, the charges +1 and −1 cross 5.16 eV above the valence-band top and 0.80 eV below the conduction-band bottom, so the donor level is at least that deep. The charge of −1 may not be stable at all, since the state at a charge of 0 may lie lower.", "Counting from the valence-band top, the study from r²SCAN's energies, in the same gap, has (+1/0) at 5.07 eV; (0/−1) unsettled at 5.48 eV. That study's energy at a charge of 0 isn't plain r²SCAN's, whose self-interaction tends to spread a carrier. The trapped electron's energy is taken from its orbital, as calculated in the same structure without that carrier. Not all of that study's levels are settled.", "At a charge of +1, it has 3 O at 1.66 to 1.72 Å and 1 N at 1.69 Å, where Al had 3 O at 1.77 to 1.84 Å and 1 N at 1.80 Å. At a charge of −1, it has 2 O at 1.71 to 1.80 Å and 1 N at 1.73 Å, where Al had 3 O at 1.77 to 1.84 Å and 1 N at 1.80 Å (of which 1 O is now 2.85 Å away), and lies 0.9 Å off the site.", "With self-interaction taken out, the study in r²SCAN traps an electron 0.88 eV from the conduction-band bottom, at a charge of 0. Methods can differ by half an eV or more on such a carrier, even on one structure.", "These further numbers aren't settled. A state at a charge of 0 isn't counted, since a carrier is bound less than in r²SCAN with its self-interaction taken out. If it is counted, then by HSE06's own states, at +1, 0 and −1, the metastable (+1/0) lies 0.03 eV below the conduction-band bottom.", "HSE06 often makes so wide a gap too narrow, by a few tenths of an eV or, in the widest, by over 2 eV, so levels may lie further from one edge or both than is given, and one just inside the true gap may be missed."], "on_the_method": {"known_error": "Twenty donors' levels were 0.13 eV from measured ones on average, but the eight deeper than 0.1 eV were 0.3 off and the worst 1.2."}}, "run_times": {"this_property": ["Our DFT code, r²SCAN single point (27 atoms, 36 k-points): 31 s on 4 vCPUs (Intel Xeon Platinum 8375C).", "Our DFT code, HSE06 single point with band energies (27 atoms, 24 k-points, bands at 1 k-point): 1.7 min on 16 vCPUs (AMD EPYC).", "Our DFT code, r²SCAN single point with band energies (27 atoms, 72 k-points, bands at 4 k-points): 13 s on 16 vCPUs (AMD EPYC).", "Our DFT code, r²SCAN DFPT Γ-point phonons, permittivity and Born charges with their ground state (27 atoms, 36 k-points, further k-points of its own for the field's response): 62 s on 16 vCPUs (AMD EPYC).", "pydefect, finite-size charge corrections, 17 runs: 2 to 3 s each on 4 vCPUs, summing to 40 s.", "Its runs, timed or not, include those on the perfect crystal, and the semilocal search for the defect's structures."]}}